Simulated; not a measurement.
{"material": "P6₃/mmc AuSn(10-11) on Pnma Pt₂Ge₃(100)", "family": "joints between two conductors", "design": {"substrate": "Pt2Ge3", "film": "AuSn", "fit": 1}, "method": "One abrupt interface between two stoichiometric slabs in vacuum, at 0 K, with the film strained to the substrate. Indices are on the axes of each space group's standard setting. Each crystal was relaxed beforehand in r²SCAN+rVV10 in VASP. The learned potential PET-MAD ranked its faces and endings, and with D3 chose the arrangement, and but for magnetic metals and some other magnets set the film's thinning and inner displacements and each slab's far face, which DFT holds as they are. r²SCAN+rVV10 in our DFT code (PAW, 480 eV, dipole correction) relaxed up to 6 Å on each side of the interface, and the same atoms of each slab alone, for up to three pairs of endings. The values are those of the pair with the highest work of separation less the cost of its two cuts, which is the potential's less what the bare slabs gain in DFT. That pair's bare substrate is then looked up in a table, made once beforehand, of the slabs that this library's calculations relaxed for the same cut of that face. The lowest in the same cell and on the same k-mesh is taken, unless one on another mesh, or in a smaller cell that tiles this one, is clearly lower. Any with more paired anions is passed over. The table's slab is run as it stands, in this cell and on this k-mesh, and here it's 0.30 J/m² lower than the search's own. So the work of separation, the substrate's bare levels and the contact potential are that slab's. The bare film is the search's own, and may not be its lowest.", "check_against_measurements": {"summary": "The works were compared with published values for 30 pairs. The 6 pairs of solid elements, whose values rest on estimated surface energies, were 0.27 J/m² off (root mean square), but the 24 of a metal on a carbide, nitride or boride, mostly measured as liquid drops and then raised by 28% (the median by which the solid metals' calculated surface energies exceed their liquids' measured surface tensions), were 1.3 J/m² too high on average, and their differences hardly beat predicting none (1.15 against 1.26 J/m²). The work functions of 41 faces, nearly all of elements, were 0.31 eV off, and 0.11 eV too low on average. Works between other compounds, and the distance, are unchecked. About a fifth of the library was added after this comparison: most of its magnets, ordered alloys and semimetals, every crystal of over 24 atoms, and those with Pr, Nd or a noble gas.", "properties": {"work of separation": {"bar": "missed, with an error in a change of 1.18 J/m², against a bar of 0.45 and 1.44 for predicting no change", "least_change_taken_as_resolved": "1.45 J/m²"}, "contact potential": {"bar": "missed, with an error in a change of 0.41 eV, against a bar of 0.30 and 0.82 for predicting no change", "least_change_taken_as_resolved": "0.45 eV"}}}, "warnings": ["Nothing tests how far the two crystals would react in time, or whether this interface could be grown. Other faces, endings or oxygen contents can give very different values."], "caution": "Some of these results are doubtful; see the notes after them.", "substrate": {"formula": "Pt2Ge3", "space_group": "Pnma", "lattice_lengths_A": [16.372, 3.434, 6.205], "face": "(100)", "cells_in_the_ending": 1, "outer_planes_before_relaxing": "Pt, Ge at 1.0 Å, Ge at 1.6 Å, Pt at 2.6 Å", "on_the_relaxed_bare_face": "each element's outermost atom lies at a depth of 0.0 Å for Pt and 0.4 Å for Ge", "bare_work_function_eV": 4.59}, "film": {"formula": "AuSn", "space_group": "P6_3/mmc", "lattice_lengths_A": [4.334, 4.334, 5.586], "face": "(10-11)", "cells_in_the_ending": 1, "outer_planes_before_relaxing": "Au, AuSn at 1.4 Å, Sn at 1.8 Å", "on_the_relaxed_bare_face": "each element's outermost atom lies at a depth of 0.0 Å for Au and 0.7 Å for Sn", "note": "The lattice lengths are the unstrained crystal's, and the bare levels the strained film's.", "bare_work_function_eV": 4.64}, "fit": "3 cells of AuSn(10-11) on 4 of Pt₂Ge₃(100), with [11-2-3] along [010], in 85.2 Å² and 128 atoms; the film is strained by +1.1% and −3.6% in the plane and +1.9% along its normal", "values": {"work_of_separation_J_per_m2": 1.89, "shortest_distance_across_A": 2.49, "contact_potential_eV": 0.05}, "standard_errors": {"shortest_distance_across_A": 0.06, "contact_potential_eV": 0.11}, "definitions": {"work_of_separation_J_per_m2": "The energy to part the interface into two relaxed slabs, with the film still strained.", "shortest_distance_across_A": "The shortest distance between an atom of the substrate and one of the film.", "contact_potential_eV": "The film's work function less the substrate's, on the bare faces that join.", "standard_errors": "Rough allowances for tied endings or joined cells, a field in a slab, charge in r²SCAN's bands or a semimetal's gap on the k-mesh. They aren't statistical, and leave out the method's own error."}, "search": ["the learned potential PET-MAD, with D3's dispersion, relaxed 64 placings of 4 pairs of endings, and has a work of separation of 2.17 J/m² for this one, against its own bare slabs", "Pt₂Ge₃ ends, before relaxing and in one cell of its face, in Pt, Ge at 1.0 Å, Ge at 1.6 Å, Pt at 2.6 Å", "AuSn ends, before relaxing and in one cell of its face, in Au, AuSn at 1.4 Å, Sn at 1.8 Å"], "other_endings": ["with AuSn ending in AuSn, Sn at 0.5 Å, Au at 1.8 Å, the search's own cells rank 0.00 J/m² behind in the same DFT, and that pair was taken no further", "with Pt₂Ge₃ ending in Ge, Ge at 0.7 Å, Pt₂ at 1.8 Å, Ge at 3.0 Å, the search's own cells rank 0.56 J/m² behind in the same DFT, and that pair was taken no further", "another pair of endings ties with the first, in this ranking or in the potential's alone, so its values could have come first"], "bonding": "shortest distance across 2.49 Å (Au–Ge, the film's atom first); contacts within 1.17 times their covalent radii and 0.7 Å of both atoms' shortest: Au–Ge 7.0 per nm² at 2.49–2.93 Å, Au–Pt 14.1 per nm² at 2.74–3.13 Å, Sn–Pt 7.0 per nm² at 2.74–3.05 Å, Sn–Ge 2.3 per nm² at 2.79–2.99 Å", "structure": {"cell_A": [[-6.868, 0.0, 0.0], [-3.434, -12.409, 0.0], [0.0, 0.0, 40.32]], "symbols": "Ge Ge Pt Pt Ge Ge Pt Ge Ge Pt Ge Ge Pt Pt Ge Ge Pt Ge Ge Pt Ge Ge Pt Pt Ge Ge Pt Ge Ge Pt Ge Ge Pt Pt Ge Ge Pt Ge Ge Pt Ge Ge Pt Pt Ge Ge Pt Ge Ge Pt Ge Ge Pt Pt Ge Ge Pt Ge Ge Pt Ge Ge Pt Pt Ge Ge Pt Ge Ge Pt Ge Ge Pt Pt Ge Ge Pt Ge Ge Pt Sn Au Sn Au Sn Au Sn Au Sn Au Sn Au Sn Au Sn Au Sn Au Sn Au Sn Au Sn Au Sn Au Sn Au Sn Au Sn Au Sn Au Sn Au Sn Au Sn Au Sn Au Sn Au Sn Au Sn Au", "substrate_atoms": 80, "positions_from_the_learned_potential_A": [[-4.29, -5.71, 6.53], [-6.01, -2.69, 7.18], [-6.0, -5.03, 8.28], [-4.29, -1.25, 8.41], [-4.29, -3.51, 9.47], [-6.0, -0.56, 10.17], [-6.01, -4.4, 11.15], [-6.01, -2.12, 12.14], [-4.29, -5.22, 12.74], [-4.29, -1.29, 13.74], [-4.29, -3.65, 14.7], [-6.01, -0.38, 15.37], [-6.01, -4.32, 16.42], [-4.29, -1.84, 16.65], [-4.31, -5.82, 17.6], [-5.97, -2.57, 18.34], [-5.82, -4.94, 19.38], [-5.96, -0.99, 20.29], [-4.32, -3.98, 21.07], [-4.33, -1.74, 21.93], [-7.72, -5.71, 6.53], [-2.57, -2.69, 7.18], [-2.57, -5.03, 8.28], [-0.85, -1.25, 8.41], [-7.72, -3.51, 9.47], [-2.57, -0.56, 10.17], [-2.58, -4.4, 11.15], [-2.58, -2.12, 12.14], [-7.73, -5.22, 12.74], [-0.86, -1.29, 13.74], [-7.73, -3.65, 14.7], [-2.58, -0.38, 15.37], [-2.58, -4.32, 16.42], [-0.86, -1.92, 16.66], [-7.71, -5.78, 17.83], [-2.61, -2.53, 18.36], [-2.76, -4.88, 19.3], [-2.5, -1.08, 20.42], [-7.7, -4.04, 20.7], [-0.69, -1.89, 21.85], [-4.29, -11.91, 6.53], [-6.01, -8.89, 7.18], [-6.0, -11.23, 8.28], [-4.29, -7.46, 8.41], [-4.29, -9.71, 9.47], [-6.0, -6.76, 10.17], [-6.01, -10.6, 11.15], [-6.01, -8.32, 12.14], [-4.29, -11.42, 12.74], [-4.29, -7.5, 13.74], [-4.29, -9.85, 14.7], [-6.01, -6.59, 15.37], [-6.01, -10.52, 16.42], [-4.35, -8.09, 16.61], [-4.31, -12.06, 17.61], [-5.97, -8.72, 18.43], [-5.83, -11.13, 19.35], [-5.92, -7.21, 20.49], [-4.24, -10.23, 21.07], [-4.09, -8.0, 21.98], [-7.72, -11.91, 6.53], [-2.57, -8.89, 7.18], [-9.44, -11.23, 8.28], [-7.72, -7.46, 8.41], [-7.72, -9.71, 9.47], [-2.57, -6.76, 10.17], [-9.44, -10.6, 11.15], [-2.58, -8.32, 12.14], [-7.73, -11.42, 12.74], [-7.73, -7.5, 13.74], [-7.73, -9.85, 14.7], [-2.58, -6.59, 15.37], [-9.44, -10.52, 16.42], [-7.67, -8.06, 16.69], [-7.71, -11.98, 17.82], [-2.62, -8.77, 18.25], [-9.62, -11.11, 19.29], [-2.67, -7.22, 20.14], [-7.78, -10.08, 20.56], [-7.87, -7.94, 21.75], [-9.01, -11.95, 33.79], [-4.56, -10.34, 33.44], [-2.14, -0.45, 33.37], [-8.96, -9.72, 32.01], [-4.38, -10.6, 30.63], [-2.11, -0.77, 30.43], [-7.89, -11.63, 30.2], [-6.76, -0.1, 28.83], [-2.18, -0.89, 27.4], [-7.88, -11.7, 27.38], [-3.41, -10.26, 26.99], [-5.5, -10.98, 25.43], [-8.09, -12.05, 24.68], [-9.0, -9.96, 23.22], [-3.97, -11.94, 23.24], [-6.72, -11.55, 22.27], [-4.43, -3.67, 33.79], [-6.85, -2.07, 33.44], [-7.86, -4.59, 33.37], [-4.38, -1.45, 32.01], [-6.67, -2.33, 30.63], [-7.84, -4.91, 30.43], [-3.31, -3.36, 30.2], [-5.61, -4.24, 28.83], [-8.0, -5.13, 27.62], [-3.42, -3.49, 27.32], [-5.74, -1.98, 27.01], [-1.18, -3.09, 25.77], [-3.72, -3.61, 24.36], [-6.04, -1.97, 24.21], [-7.09, -4.59, 23.63], [-2.45, -1.25, 24.09], [-3.29, -7.81, 33.79], [-5.71, -6.21, 33.44], [-6.72, -8.73, 33.37], [-3.24, -5.59, 32.01], [-5.52, -6.47, 30.63], [-6.69, -9.04, 30.43], [-2.16, -7.49, 30.2], [-4.47, -8.37, 28.83], [-6.74, -9.18, 27.43], [-2.27, -7.69, 27.2], [-4.58, -6.11, 26.97], [-6.89, -6.88, 25.68], [-2.41, -7.49, 24.32], [-4.79, -6.07, 23.96], [-6.05, -8.76, 23.72], [-2.47, -5.44, 22.3]], "relaxed_positions_A": [[-4.29, -5.71, 6.53], [-6.01, -2.69, 7.18], [-6.0, -5.03, 8.28], [-4.29, -1.25, 8.41], [-4.29, -3.51, 9.47], [-6.0, -0.56, 10.17], [-6.01, -4.4, 11.15], [-6.01, -2.12, 12.14], [-4.29, -5.22, 12.74], [-4.29, -1.29, 13.74], [-4.29, -3.65, 14.7], [-6.01, -0.38, 15.37], [-6.01, -4.32, 16.42], [-4.28, -1.85, 16.64], [-4.31, -5.83, 17.59], [-5.97, -2.56, 18.35], [-5.84, -4.93, 19.38], [-5.94, -0.99, 20.31], [-4.32, -3.96, 21.07], [-4.29, -1.74, 21.95], [-7.72, -5.71, 6.53], [-2.57, -2.69, 7.18], [-2.57, -5.03, 8.28], [-0.85, -1.25, 8.41], [-7.72, -3.51, 9.47], [-2.57, -0.56, 10.17], [-2.58, -4.4, 11.15], [-2.58, -2.12, 12.14], [-7.73, -5.22, 12.74], [-0.86, -1.29, 13.74], [-7.73, -3.65, 14.7], [-2.58, -0.38, 15.37], [-2.58, -4.32, 16.42], [-0.86, -1.92, 16.66], [-7.71, -5.78, 17.8], [-2.6, -2.54, 18.36], [-2.76, -4.9, 19.32], [-2.5, -1.06, 20.41], [-7.71, -4.03, 20.73], [-0.7, -1.87, 21.86], [-4.29, -11.91, 6.53], [-6.01, -8.89, 7.18], [-6.0, -11.23, 8.28], [-4.29, -7.46, 8.41], [-4.29, -9.71, 9.47], [-6.0, -6.76, 10.17], [-6.01, -10.6, 11.15], [-6.01, -8.32, 12.14], [-4.29, -11.42, 12.74], [-4.29, -7.5, 13.74], [-4.29, -9.85, 14.7], [-6.01, -6.59, 15.37], [-6.01, -10.52, 16.42], [-4.34, -8.1, 16.61], [-4.3, -12.06, 17.59], [-5.97, -8.72, 18.42], [-5.81, -11.12, 19.35], [-5.94, -7.19, 20.46], [-4.24, -10.22, 21.07], [-4.13, -7.98, 21.97], [-7.72, -11.91, 6.53], [-2.57, -8.89, 7.18], [-9.44, -11.23, 8.28], [-7.72, -7.46, 8.41], [-7.72, -9.71, 9.47], [-2.57, -6.76, 10.17], [-9.44, -10.6, 11.15], [-2.58, -8.32, 12.14], [-7.73, -11.42, 12.74], [-7.73, -7.5, 13.74], [-7.73, -9.85, 14.7], [-2.58, -6.59, 15.37], [-9.44, -10.52, 16.42], [-7.67, -8.08, 16.68], [-7.71, -11.98, 17.78], [-2.6, -8.78, 18.26], [-9.62, -11.13, 19.3], [-2.65, -7.22, 20.16], [-7.77, -10.1, 20.56], [-7.84, -7.96, 21.76], [-8.99, -11.95, 33.78], [-4.54, -10.35, 33.43], [-2.11, -0.46, 33.36], [-8.94, -9.73, 32.0], [-4.35, -10.61, 30.62], [-2.09, -0.78, 30.42], [-7.86, -11.64, 30.19], [-6.73, -0.11, 28.82], [-2.18, -0.9, 27.4], [-7.88, -11.68, 27.38], [-3.41, -10.26, 26.98], [-5.55, -11.0, 25.49], [-8.13, -12.09, 24.7], [-8.98, -9.97, 23.23], [-3.97, -11.92, 23.26], [-6.72, -11.52, 22.32], [-4.41, -3.68, 33.78], [-6.83, -2.08, 33.43], [-7.84, -4.6, 33.36], [-4.36, -1.46, 32.0], [-6.64, -2.34, 30.62], [-7.82, -4.92, 30.42], [-3.29, -3.36, 30.19], [-5.59, -4.24, 28.82], [-8.02, -5.11, 27.61], [-3.43, -3.48, 27.27], [-5.78, -2.02, 27.01], [-1.18, -3.1, 25.73], [-3.68, -3.62, 24.27], [-6.02, -2.0, 24.18], [-7.05, -4.59, 23.59], [-2.44, -1.22, 24.1], [-3.26, -7.82, 33.78], [-5.68, -6.21, 33.43], [-6.69, -8.73, 33.36], [-3.22, -5.59, 32.0], [-5.5, -6.47, 30.62], [-6.67, -9.05, 30.42], [-2.14, -7.5, 30.19], [-4.44, -8.38, 28.82], [-6.74, -9.15, 27.45], [-2.29, -7.7, 27.17], [-4.6, -6.13, 26.96], [-6.94, -6.88, 25.67], [-2.43, -7.54, 24.31], [-4.78, -6.11, 24.03], [-6.02, -8.81, 23.77], [-2.48, -5.5, 22.33]], "largest_force_eV_per_A": 0.017}, "notes_on_the_results": {"warnings": ["The joined cell has rearranged, moving an atom of Au in AuSn by 2.5 Å, and another search could end elsewhere.", "Alone, the slab of Pt₂Ge₃ has rearranged, moving an atom of Pt by 1.9 Å. Its bare levels are that slab's, and the work is measured against it.", "The method joins the film to the table's slab again only where under 0.5 J/m² of work is left, so this joined cell is the search's own, and may not be the lowest. A lower one would have a higher work, and could have another line-up and dipole.", "The comparison with measurements had each search's own bare slabs and joined cell, so it doesn't test a work that is found this way."]}, "run_times": ["structure search with the learned potential PET-MAD and D3 (128 atoms): 307 s on 16 vCPUs (AMD EPYC).", "r²SCAN+rVV10 relaxation of a slab in our DFT code, 7 runs (48 to 128 atoms): 67 to 644 s each on 16 vCPUs (AMD EPYC, Intel Xeon).", "r²SCAN+rVV10 single point of a slab in our DFT code, 3 runs (128 atoms): 370 to 742 s each on 60 vCPUs (Intel Xeon).", "r²SCAN+rVV10 single point of a slab in our DFT code, 4 runs (48 to 80 atoms): 71 to 165 s each on 16 vCPUs (AMD EPYC).", "r²SCAN+rVV10 single point of the table's slab in our DFT code (80 atoms): 332 s on 16 vCPUs (Intel Xeon)."]}